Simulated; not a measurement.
{"formula": "Sc3TiPt12", "space_group": "P4/mmm", "property": "Bader charges", "method": {"name": "r²SCAN, with Bader's analysis of the density", "program": "our DFT code", "known_error": "In our tests on over 100 crystals, our DFT code's and VASP's mean charges of an element differed by 0.01 e in the median, and by about 0.3 e at most, in perchlorates, where our DFT code's match a calculation with all the electrons."}, "notes": ["Sites are numbered by element in the order of the structure's list, and are given only where an element's atoms differ by 0.05 e or more.", "A Bader charge is not an oxidation state: in a salt it's usually smaller, and in an alloy it also counts how the atoms share the space.", "Our own script averages the atoms' charges, and gives any maximum of the density on a bond between two like atoms of a non-metal or metalloid to those atoms.", "Electrons between the atoms, as in an electride, count as an atom's unless the density has a maximum there.", "The values leave out spin–orbit coupling."], "values": {"mean_charges_e": {"Sc": 1.72, "Ti": 1.7, "Pt": -0.57}, "charges_of_unlike_sites_e": {"Pt1": -0.58, "Pt2": -0.51, "Pt3": -0.6, "Pt4": -0.58, "Pt5": -0.57}, "mean_basin_volumes_Å3": {"Sc": 9.1, "Ti": 8.8, "Pt": 17.7}}, "structure": {"cell": {"a": 3.963, "c": 15.852}, "sites": [["Sc", "1a", 0, 0, 0], ["Sc", "2g", 0, 0, 0.2502], ["Ti", "1b", 0, 0, 0.5], ["Pt", "1c", 0.5, 0.5, 0], ["Pt", "1d", 0.5, 0.5, 0.5], ["Pt", "2h", 0.5, 0.5, 0.2529], ["Pt", "4i", 0, 0.5, 0.1261], ["Pt", "4i", 0, 0.5, 0.3798]], "relaxed_in": "r²SCAN", "starting_structure": "a calculated one from the Alexandria database"}, "ground_state": {"method": "r²SCAN", "program": "our DFT code", "energy_above_hull_meV_per_atom": 0, "magnetic_order": "none"}, "run_times": {"this_property": ["Our DFT code, r²SCAN single point with Bader charges (16 atoms, 864 k-points): 21 s on 16 vCPUs (AMD EPYC)."]}}